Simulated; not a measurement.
{"formula": "Ca2Rh2Zn3Ga", "space_group": "Cm", "property": "plasma frequency and Fermi velocity", "method": {"name": "r²SCAN", "program": "The DFT code and BoltzTraP2 26.3.1", "known_error": "In our tests on 28 metals, its plasma frequencies missed the measured ones by 13% in the median and were mostly too high, most of all in the magnets Fe and FeSn, at 1.7 and 2.6 times the measured."}, "notes": ["BoltzTraP2 interpolated the bands from 1022 irreducible k-points. The sums over the Fermi surface are at 300 K, without spin–orbit coupling. The plasma frequency is Drude's, unscreened. All electrons are taken to have one mean free path λ, which isn't calculated. Correlations that make electrons heavier are left out."], "structure": {"cell": {"a": 10.529, "b": 4.164, "c": 6.83, "beta": 92.5}, "sites": [["Ca", "2a", 0, 0, 0], ["Ca", "2a", 0.1267, 0, 0.4978], ["Rh", "2a", 0.2827, 0, 0.9591], ["Rh", "2a", 0.8417, 0, 0.54], ["Zn", "2a", 0.3855, 0, 0.3108], ["Zn", "2a", 0.4407, 0, 0.6847], ["Zn", "2a", 0.7408, 0, 0.1939], ["Ga", "2a", 0.6933, 0, 0.8144]], "relaxed_in": "r²SCAN", "starting_structure": "a calculated one from the Open Quantum Materials Database"}, "values": {"plasma_frequency_eV": 3.65, "rms_fermi_velocity_1e5_m_per_s": 5.33, "resistivity_times_mean_free_path_1e-16_ohm_m2": 21.0, "lowest_plasma_frequency_eV": 2.72, "highest_plasma_frequency_eV": 4.22, "resistivity_times_mean_free_path_along_best_axis_1e-16_ohm_m2": 16.7, "resistivity_times_mean_free_path_along_worst_axis_1e-16_ohm_m2": 33.1}, "ground_state": {"method": "r²SCAN", "program": "dft", "energy_above_hull_meV_per_atom": 47, "magnetic_order": "none"}, "notes_on_the_results": {"notes": ["The plasma frequency is 4.22 eV at 13° from the normal to the ab plane, 3.84 along b and 2.72 at 13° from a, with a root mean square of 3.65. On their own k-mesh, these sums have 0.33 states per eV and atom at the Fermi level.", "The resistivity times λ is 16.7 × 10⁻¹⁶ Ω m² at 14° from the normal to the ab plane, 19.0 along b and 33.1 at 14° from a, with a harmonic mean of 21.0."]}, "run_times": {"this_property": ["r²SCAN single point with band energies, 5 runs (8 atoms, 288 k-points): from 13 s (bands at 148 k-points) to 33 s (bands at 1,022 k-points) on 16 vCPUs (AMD EPYC), summing to 1.7 min.", "BoltzTraP2, band interpolation and Boltzmann transport, 3 runs (8 atoms, 5 bands): from 4 s (396 irreducible k-points) to 7 s (1,022 irreducible k-points) on 4 vCPUs (AMD EPYC), summing to 16 s.", "Together these used 28 vCPU-minutes."]}}